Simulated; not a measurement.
{"formula": "Ag5CuF8", "space_group": "I-4", "property": "Bader charges", "method": {"name": "r²SCAN+U (U = 3 eV on Cu), with Bader's analysis of the density", "program": "our DFT code", "known_error": "In our tests on over 100 crystals, our DFT code's and VASP's mean charges of an element differed by 0.01 e in the median, and by about 0.3 e at most, in perchlorates, where our DFT code's match a calculation with all the electrons."}, "notes": ["Sites are numbered by element in the order of the structure's list, and are given only where an element's atoms differ by 0.05 e or more.", "A Bader charge is not an oxidation state: in a salt it's usually smaller, and in an alloy it also counts how the atoms share the space.", "Our own script averages the atoms' charges, and gives any maximum of the density on a bond between two like atoms of a non-metal or metalloid to those atoms.", "The remaining notes are on the crystal's structure and ground state.", "r²SCAN+U can choose the wrong magnetic order, or give one to a crystal that really has none.", "Where Cu is beyond divalent, the gap and the moments can be false: r²SCAN with a U gave both to LaCuO₃, whose films are paramagnetic metals (Wang et al., arXiv:2504.07369, 2025)."], "caution": "The crystal's structure or ground state is in some doubt; see the notes after the results.", "values": {"mean_charges_e": {"Ag": 0.87, "Cu": 1.4, "F": -0.72}, "charges_of_unlike_sites_e": {"Ag1": 1.15, "Ag2": 0.8}, "mean_basin_volumes_Å3": {"Ag": 16.3, "Cu": 9.6, "F": 11.5}}, "structure": {"cell": {"a": 6.764, "c": 7.993}, "sites": [["Ag", "2a", 0, 0, 0], ["Ag", "8g", 0.0816, 0.2416, 0.6215], ["Cu", "2c", 0, 0.5, 0.25], ["F", "8g", 0.0502, 0.2249, 0.2853], ["F", "8g", 0.066, 0.3064, 0.9512]], "relaxed_in": "r²SCAN+U (U = 3 eV on Cu)", "starting_structure": "a calculated one from the Alexandria database"}, "ground_state": {"method": "r²SCAN+U", "program": "our DFT code", "energy_above_hull_meV_per_atom": 15, "magnetic_order": "ferromagnetic", "kind_of_order_is_decided_in_this_method": false}, "notes_on_the_results": {"notes": ["The remaining notes are on the crystal's structure and ground state.", "The magnetic order is undecided, since the lowest states are too close to rank with confidence.", "The gap depends on the order: in r²SCAN+U and on the same k-points, another state, with opposed spins and no net moment, has a gap that is 0.12 eV wider.", "The crystal has moments on Ag, which has no U, and in our tests on such compounds the gap in r²SCAN+U was typically a third of HSE06's."]}, "run_times": {"this_property": ["Our DFT code, r²SCAN+U single point with Bader charges (14 atoms, 192 k-points, spin-polarised): 1.8 min on 4 vCPUs (AMD EPYC)."]}}